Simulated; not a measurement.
{"formula": "Y2Zr24O51", "space_group": "Pmm2", "property": "refractive index and optical absorption", "method": {"name": "r²SCAN by independent particles, moved to HSE06's gap, without excitons, local fields, phonons or spin–orbit coupling", "program": "dft", "known_error": "In our tests on 54 crystals with direct gaps over 1.2 eV, it missed the refractive index measured below the gap by 3% on average, while Abbe numbers were about a quarter too high, and absorption near the edge was often only half the measured."}, "notes": ["The onsets share the error of HSE06's gap. In our tests on 150 semiconductors to which it gave 1 to 4 eV, HSE06 missed the measured gap by 0.3 eV on average, and was up to about 1 eV too narrow in ionic ones.", "Coordinates of k are in the reciprocal axes of the conventional cell.", "The remaining notes are on the crystal's structure and ground state.", "The gap in r²SCAN is typically 20 to 30% too narrow, by our tests."], "structure": {"cell": {"a": 3.601, "b": 3.617, "c": 68.058}, "sites": [["Y", "1a", 0, 0, -0.0007], ["Y", "1d", 0.5, 0.5, 0.0451], ["Zr", "1a", 0, 0, 0.0825], ["Zr", "1a", 0, 0, 0.1591], ["Zr", "1a", 0, 0, 0.2358], ["Zr", "1a", 0, 0, 0.3125], ["Zr", "1a", 0, 0, 0.3893], ["Zr", "1a", 0, 0, 0.466], ["Zr", "1a", 0, 0, 0.5428], ["Zr", "1a", 0, 0, 0.6195], ["Zr", "1a", 0, 0, 0.6962], ["Zr", "1a", 0, 0, 0.7729], ["Zr", "1a", 0, 0, 0.8494], ["Zr", "1a", 0, 0, 0.9253], ["Zr", "1d", 0.5, 0.5, 0.1208], ["Zr", "1d", 0.5, 0.5, 0.1975], ["Zr", "1d", 0.5, 0.5, 0.2742], ["Zr", "1d", 0.5, 0.5, 0.351], ["Zr", "1d", 0.5, 0.5, 0.4277], ["Zr", "1d", 0.5, 0.5, 0.5045], ["Zr", "1d", 0.5, 0.5, 0.5812], ["Zr", "1d", 0.5, 0.5, 0.6579], ["Zr", "1d", 0.5, 0.5, 0.7347], ["Zr", "1d", 0.5, 0.5, 0.8113], ["Zr", "1d", 0.5, 0.5, 0.8875], ["Zr", "1d", 0.5, 0.5, 0.9628], ["O", "1b", 0, 0.5, 0.0228], ["O", "1b", 0, 0.5, 0.0672], ["O", "1b", 0, 0.5, 0.1056], ["O", "1b", 0, 0.5, 0.144], ["O", "1b", 0, 0.5, 0.1824], ["O", "1b", 0, 0.5, 0.2208], ["O", "1b", 0, 0.5, 0.2591], ["O", "1b", 0, 0.5, 0.2975], ["O", "1b", 0, 0.5, 0.3359], ["O", "1b", 0, 0.5, 0.3743], ["O", "1b", 0, 0.5, 0.4126], ["O", "1b", 0, 0.5, 0.451], ["O", "1b", 0, 0.5, 0.4894], ["O", "1b", 0, 0.5, 0.5278], ["O", "1b", 0, 0.5, 0.5661], ["O", "1b", 0, 0.5, 0.6045], ["O", "1b", 0, 0.5, 0.6429], ["O", "1b", 0, 0.5, 0.6812], ["O", "1b", 0, 0.5, 0.7195], ["O", "1b", 0, 0.5, 0.7579], ["O", "1b", 0, 0.5, 0.7961], ["O", "1b", 0, 0.5, 0.8341], ["O", "1b", 0, 0.5, 0.8718], ["O", "1b", 0, 0.5, 0.9089], ["O", "1b", 0, 0.5, 0.9453], ["O", "1b", 0, 0.5, 0.9813], ["O", "1c", 0.5, 0, 0.06], ["O", "1c", 0.5, 0, 0.0978], ["O", "1c", 0.5, 0, 0.136], ["O", "1c", 0.5, 0, 0.1743], ["O", "1c", 0.5, 0, 0.2126], ["O", "1c", 0.5, 0, 0.251], ["O", "1c", 0.5, 0, 0.2893], ["O", "1c", 0.5, 0, 0.3277], ["O", "1c", 0.5, 0, 0.3661], ["O", "1c", 0.5, 0, 0.4044], ["O", "1c", 0.5, 0, 0.4428], ["O", "1c", 0.5, 0, 0.4812], ["O", "1c", 0.5, 0, 0.5195], ["O", "1c", 0.5, 0, 0.5579], ["O", "1c", 0.5, 0, 0.5963], ["O", "1c", 0.5, 0, 0.6347], ["O", "1c", 0.5, 0, 0.673], ["O", "1c", 0.5, 0, 0.7114], ["O", "1c", 0.5, 0, 0.7498], ["O", "1c", 0.5, 0, 0.7882], ["O", "1c", 0.5, 0, 0.8266], ["O", "1c", 0.5, 0, 0.8652], ["O", "1c", 0.5, 0, 0.9038], ["O", "1c", 0.5, 0, 0.9428], ["O", "1c", 0.5, 0, 0.9817]], "relaxed_in": "r²SCAN", "starting_structure": "a calculated one from the Materials Project"}, "values": {"refractive_index_at_long_wavelengths": 2.16, "electronic_permittivity": 4.65, "refractive_index_at_589_nm": 2.2, "refractive_index_at_589_nm_by_polarisation": {"along a": 2.24, "along b": 2.23, "along c": 2.13}, "birefringence_at_long_wavelengths": 0.092, "birefringence_at_589_nm": 0.101, "abbe_number": 38, "onset_of_direct_absorption_at_1_per_μm_eV": 5.37, "onset_above_band_gap_eV": 1.41, "onset_of_direct_absorption_at_10_per_μm_eV": 5.75, "direct_absorption_at_589_nm_per_μm": 0, "efficiency_of_an_ideal_solar_cell_0.5_μm_thick_by_direct_absorption_percent": 0.0}, "ground_state": {"method": "r²SCAN", "program": "dft", "energy_above_hull_meV_per_atom": 55, "magnetic_order": "none"}, "notes_on_the_results": {"notes": ["Every transition is moved up by 0.94 eV, which makes the least direct gap 4.01 eV, as in HSE06. The band gap in HSE06 is 3.96 eV, and without phonons nothing is absorbed between the two. The calculated cell is nearly 13 copies of a smaller one, whose bands it folds together, so the least direct gap here may be an indirect gap of that smaller cell.", "The transition across r²SCAN's least direct gap, at the zone-boundary point k = (0.5, 0.5, 0) in this cell's folded zone, is forbidden or nearly so: its Kane energy 2|p|²/m is under 0.01 eV. No transition at that point up to 3.0 eV higher has a mean Kane energy of 1 eV.", "Direct absorption that is under 1 per μm, but can still matter in a thick piece, begins at the least direct gap of 4.01 eV.", "Some polarisation reaches 1 per μm at 4.57 eV, and each has done so by 5.20 eV. But they don't all reach it at once until 5.47 eV. By axis, it is first reached at 4.65 eV along a, 4.57 eV along b and 5.20 eV along c.", "Up to 11 eV, the mean ε₂, smoothed by 0.1 eV, has peaks of 6.6 at 7.3 eV and 9.6 at 9.2 eV."]}, "run_times": {"this_property": ["HSE06 single point with band energies (77 atoms, 25 k-points, bands at 3 k-points): 2.9 min on 32 vCPUs (Intel Xeon).", "r²SCAN single point with independent-particle optics (77 atoms, 56 k-points, 28-point k-mesh for the optics, 640 bands, k·p interpolation between the k-points): 5.6 min on 16 vCPUs (AMD EPYC).", "r²SCAN single point with independent-particle optics (77 atoms, 56 k-points, 1 k-point for the optics, 242 empty bands): 4.1 min on 16 vCPUs (AMD EPYC).", "Together these used 4.1 vCPU-hours."]}}